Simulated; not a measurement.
{"step": "CHCHO* + O* → CHCO* + OH*", "face": "Rh(100)", "about": "Part of a network of reactions for the thermal atomic layer deposition of Rh on itself. The slab was cut from the crystal at rev-vdW-DF2's lattice (a = 3.811 Å), and is 7.6 Å thick, with its lowest 60% of atoms held. In rev-vdW-DF2 its surface energy is 14% above that of the lowest face that was tried, (111). In rev-vdW-DF2's tests of this slab with Cl, CO and an adatom, a finer k-mesh than the energies' moved an energy of adsorption by up to 0.01 eV (0.6%), a wider cell (where the site was the same) by 0.007 eV (0.4%), and more held layers by 0.02 eV (1.1%), where the percentages are of those energies' mean size.", "method": "Plane-wave PAW DFT in our DFT code. rev-vdW-DF2 made the structures and vibrations, from starts that learned potentials proposed, and r²SCAN+rVV10, optB88-vdW and RPBE are single points on those structures. optB88-vdW is close kin to rev-vdW-DF2, so their agreement shows little, and RPBE has no dispersion, so it binds large fragments too weakly. A star marks what is adsorbed. Each fragment is alone in its cell on a clean face, where a film that grows is crowded and rough. Energies are electronic, with no zero-point energy unless they say so. The slab is Rh80, with its lowest 48 atoms held, in a cell of 1.16 nm² by 25 Å, with a dipole correction. Its k-mesh is 2×2 shifted for structures and 3×3 for energies, which are extrapolated from a Gaussian smearing of 0.2 eV. Each energy had a search for lower electronic states. rev-vdW-DF2's also tested for a magnet, and the other methods have spin only where it found one. Wavenumbers are with the slab held still, so by the reduced mass the stretch of a bond to one of its atoms is too low, by up to about half where that atom is much the lighter. Reactants and products are each at their lowest found, and apart, from runs that aren't among those timed here. Atoms count as bonded within 1.22 times the sum of their covalent radii plus 0.1 Å, and hollows of different stacking aren't told apart.", "search": "The learned potential PET-MAD began 18 scans and 40 guesses with the bonds half made, and refined the lowest, which it also tried at 24 other places. Another learned potential climbed from 32 copies of the lowest tops. DFT tried 2 of the lowest paths, and a lower one may exist. Moves between sites and conformers are taken to be faster than the step. One calculator jumped between all these structures, which is the likely cause of any warning on its trajectory's energy.", "known_errors": ["Against 15 barriers of small molecules on Ru, Rh, Ir and NiAl, derived from measurements (three are those of functionals that match molecular beams, one of them RPBE), the mean absolute error was 0.41 eV (46% of the mean size) in rev-vdW-DF2, 0.50 (55%) in r²SCAN+rVV10, 0.35 (39%) in optB88-vdW and 0.16 (18%) in RPBE. On average rev-vdW-DF2 put the 7 from the gas 0.56 eV (77%) too low, the 5 splittings on the surface 0.29 eV (31%) too low and the 3 recombinations 0.28 eV (22%) too high. In rev-vdW-DF2, 29 differences between them of over 0.2 eV (0.87 on average) were 58% off, and 86% had the right sign. So rev-vdW-DF2 missed our pass mark (0.2 eV and 25%, with differences under 50% off and 85% right in sign). RPBE met it. Trends between faces are barely tested. No measured case had a halogen, a precursor or a large ligand, or was on Mo or a silicide.", "A random 162 steps were searched again on PET-MAD alone, about three times as hard and from another seed. In rev-vdW-DF2 its top was over 0.1 eV lower (about 14% of a typical barrier) in 24, and that much higher in 11. Only 10 of the lower ones were converged saddles that lead to the products, and those were at most 0.5 eV lower.", "As a test of the program alone, VASP made r²SCAN+rVV10 single points on the same structures for 1099 steps of smaller fragments without spin. Its barriers differed from our DFT code's by a mean 0.004 eV (0.6% of their mean size), and by at most 0.03."], "outcome": "The top is a saddle that was converged on DFT's forces, with a negative curvature along its mode. DFT relaxations from its two sides gave the structures before and after it. Those could stop at 0.05 eV/Å, so either may be a shelf and no true minimum.", "top_above_the_reactants_eV": {"rev-vdW-DF2": 1.57, "r²SCAN+rVV10": 1.74, "optB88-vdW": 1.62, "RPBE": 1.53, "range": "0.21 eV, 13% of their mean size (0.17 eV without RPBE)"}, "reaction_energy_eV": {"rev-vdW-DF2": -0.16, "r²SCAN+rVV10": -0.06, "optB88-vdW": -0.13, "RPBE": -0.44, "range": "0.38 eV, 192% of their mean size (0.10 eV without RPBE)", "signs": "agree"}, "rates": {"about": "By transition-state theory, at kT/h over the highest in free energy of the top and the two sides, with no tunnelling, diffusion or count of equivalent paths. Where two fragments meet, a constant is per site, and is to be multiplied by both coverages. The adsorbate's atoms vibrate harmonically on a rigid slab, with imaginary modes and those under 50 cm⁻¹ raised to that, which understates the entropy of what is loosely bound.", "°C": [200, 300, 400], "forward": {"rev-vdW-DF2_zero_point_change_to_the_top_eV": -0.16, "rev-vdW-DF2_prefactor_over_the_top_at_300_°C_per_s": "5.8e+12", "log10_rate_constant_per_s": {"rev-vdW-DF2": [-2.3, 0.3, 2.2], "r²SCAN+rVV10": [-4.1, -1.1, 1.0], "optB88-vdW": [-2.8, -0.1, 1.9], "RPBE": [-1.9, 0.7, 2.5], "range": [2.2, 1.8, 1.5], "range_without_RPBE": [1.8, 1.4, 1.2]}}, "backward": {"rev-vdW-DF2_zero_point_change_to_the_top_eV": -0.13, "rev-vdW-DF2_prefactor_over_the_top_at_300_°C_per_s": "1.0e+12", "log10_rate_constant_per_s": {"rev-vdW-DF2": [-5.1, -2.1, 0.0], "r²SCAN+rVV10": [-5.8, -2.7, -0.5], "optB88-vdW": [-5.3, -2.3, -0.2], "RPBE": [-7.6, -4.2, -1.8], "range": [2.5, 2.1, 1.8], "range_without_RPBE": [0.7, 0.6, 0.5]}}}, "in_rev-vdW-DF2": {"apart": {"CHCHO*": "C to 2 Rh; C to 1 Rh; O to 2 Rh", "O*": "O to 4 Rh", "CHCO*": "C to 2 Rh (×2)", "OH*": "O to 2 Rh"}, "along_the_path": {"before": {"eV_against_the_top_on_the_structures_mesh": -1.41, "parting_C3–H4_Å": 1.1, "forming_H4–O6_Å": 3.28, "bonded": "C to 2 Rh; C to 1 Rh; O to 2 Rh (×2)"}, "top": {"eV_against_the_top_on_the_structures_mesh": 0.0, "parting_C3–H4_Å": 1.47, "forming_H4–O6_Å": 1.25, "bonded": "C to 2 Rh (×2); O to 2 Rh (×2)"}, "after": {"eV_against_the_top_on_the_structures_mesh": -1.7, "parting_C3–H4_Å": 2.48, "forming_H4–O6_Å": 0.99, "bonded": "C to 2 Rh (×2); O to 2 Rh"}}, "at_the_top": {"bonds_to_the_slab_Å": {"C1–Rh(s)": [2.05, 2.06], "C3–Rh(s)": [2.24, 2.48], "O5–Rh(s)": [2.05, 2.39], "O6–Rh(s)": [2.01, 2.01]}, "own_bonds_Å": {"C1–H2": 1.1, "C1–C3": 1.44, "C3–O5": 1.32, "H4–O6": 1.25}, "bader_charge_e": -1.16, "bader_charges_e": {"C1": -0.23, "H2": 0.08, "C3": 0.41, "H4": 0.41, "O5": -0.99, "O6": -0.84}, "work_function_eV": {"clean": 5.37, "with_it": 5.41}, "d_band_centre_of_the_bonded_atoms_when_clean_eV": -1.69, "largest_move_of_a_slab_atom_Å": 0.13, "wavenumbers_cm-1": "1637i 116 151 274 327 338 393 405 470 531 591 688 931 991 1153 1202 1304 3017", "structure_Å": "C1 0.00 0.00 1.63; H2 0.03 -0.82 2.36; C3 0.78 1.19 1.81; H4 2.26 1.23 1.85; O5 0.27 2.40 1.70; O6 3.46 1.34 1.51; Rh(s) 1.25 -0.06 0.01; Rh(s) -1.41 -0.02 0.12; Rh(s) 1.30 2.78 -0.03; Rh(s) -1.43 2.71 0.06; Rh(s) 3.95 -0.02 0.11; Rh(s) 3.95 2.71 0.12"}}, "run_times": ["a search for a fragment's poses with the learned potential PET-MAD (85 atoms): 541 s on 16 vCPUs (AMD EPYC).", "a search for a step's saddles with the learned potential PET-MAD (86 atoms): 1,792 s on 16 vCPUs (AMD EPYC).", "rev-vdW-DF2 search for a saddle and its ends in our DFT code, with the learned potential PET-MAD choosing the steps (86 atoms): 935 s on 16 vCPUs (AMD EPYC).", "rev-vdW-DF2 relaxation of a slab in our DFT code (80 atoms): 67 s on 16 vCPUs (Intel Xeon).", "rev-vdW-DF2 single point on a slab in our DFT code, with a search for lower electronic states, 3 runs (80 to 86 atoms): 36 to 509 s each on 16 vCPUs (AMD EPYC).", "r²SCAN+rVV10 single point on a slab in our DFT code, with a search for lower electronic states, 2 runs (80 to 86 atoms): 157 to 283 s each on 16 vCPUs (AMD EPYC).", "optB88-vdW single point on a slab in our DFT code, with a search for lower electronic states, 2 runs (80 to 86 atoms): 81 to 129 s each on 16 vCPUs (AMD EPYC, Intel Xeon).", "RPBE single point on a slab in our DFT code, with a search for lower electronic states, 2 runs (80 to 86 atoms): 76 to 153 s each on 16 vCPUs (Intel Xeon).", "searches for saddles and their ends with a learned potential, and not DFT (86 atoms): 7 s on one shared H100.", "rev-vdW-DF2 force constants of an adsorbate by finite differences in our DFT code (86 atoms): 997 s on 16 vCPUs (Intel Xeon)."]}